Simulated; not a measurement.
{"formula": "K2MnBr2F2", "space_group": "I4/mmm", "property": "orbital make-up of the electronic states", "method": {"name": "r²SCAN+U (U = 1.7 eV on Mn), with Löwdin's projections of the states", "program": "our DFT code", "known_error": "In our tests on eleven compounds of Cr to Ni, VASP's U, which acts on other orbitals than our DFT code's, gave the d states 1 to 9 points more of the valence edge, in one made the lowest empty state another band's, and moved the d states' centre up by up to 0.4 eV and the anion's p down by up to 0.6 in the five where those were compared, while another choice of orbitals often changes a share by 10 to 60% of itself."}, "notes": ["Our DFT code projects the states on free atoms' orbitals, made orthogonal by Löwdin's method, and our own script averages over energy, so counts and shares are approximate.", "A shell's centre is the mean energy of the middle 80% of its filled states, over all its element's atoms, and its marks are the means around their 10% and 90% points. Its count includes its share of the bonds, so a formally empty shell has one too.", "What a shell has below the lowest energy that is counted, as in the 2s bands of N, O and F, is left out, so its count can be short.", "Energies are from the valence-band top, and states are counted down to −12 eV, or −17 for K 3p. A shell may have gaps between its marks, so its centre is a mean and needn't be a level. Weight in a distant band can pull a mark far out, and the centre too.", "The U lowers the filled states of the shell that it acts on and raises the empty ones, so these figures depend on its size.", "The shares of the highest filled and the lowest empty state are means over any states that are degenerate with them. Those within 0.3 eV can differ, since a flatter band nearby can outweigh that state.", "These states are calculated without spin–orbit coupling, which would split Br 4p.", "The remaining notes are on the crystal's structure and ground state.", "In our tests on five chlorides and bromides, the gap in r²SCAN with a U was up to 1.5 eV too narrow. We have tested no fluoride, whose gap may be several eV too narrow.", "r²SCAN+U can choose the wrong magnetic order, or give one to a crystal that really has none."], "caution": "Some of these results are doubtful; see the notes after them.", "structure": {"cell": {"a": 4.402, "c": 16.127}, "sites": [["K", "4e", 0, 0, 0.3801], ["Mn", "2a", 0, 0, 0], ["Br", "4e", 0, 0, 0.1645], ["F", "4c", 0, 0.5, 0]], "relaxed_in": "r²SCAN+U (U = 1.7 eV on Mn)", "starting_structure": "a calculated one from the Alexandria database"}, "values": {"filled_shells": {"K 3p": {"electrons_per_atom": 6.0, "centre_eV": -11.96, "lower_mark_eV": -12.1, "upper_mark_eV": -11.8}, "Mn 3d": {"electrons_per_atom": 5.2, "centre_eV": -2.33, "lower_mark_eV": -4.4, "upper_mark_eV": -0.6}, "Br 4p": {"electrons_per_atom": 5.7, "centre_eV": -1.34, "lower_mark_eV": -2.5, "upper_mark_eV": -0.7}, "F 2p": {"electrons_per_atom": 5.8, "centre_eV": -3.74, "lower_mark_eV": -4.9, "upper_mark_eV": -2.2}}, "shares_within_0.3_eV_of_the_valence_band_top_percent": {"Br 4p": 50, "Mn 3d": 37, "F 2p": 9, "the rest": 4}, "shares_within_0.3_eV_of_the_conduction_band_bottom_percent": {"Mn 3d": 5, "Br 4p": 5, "F 2p": 1, "the rest": 89}, "shares_of_the_highest_filled_state_percent": {"Br 4p": 53, "Mn 3d": 33, "F 2p": 10, "the rest": 3}, "shares_of_the_lowest_empty_state_percent": {"Br 4p": 3, "Mn 3d": 3, "the rest": 94}}, "ground_state": {"method": "r²SCAN+U", "program": "our DFT code", "energy_above_hull_meV_per_atom": 28, "magnetic_order": "antiferromagnetic"}, "notes_on_the_results": {"notes": ["The highest energy at which K 3p holds most of the states is −11.73 eV, and the next band begins 6.20 eV above that.", "The rest of the states lies in shells that aren't named, such as most elements' outer s, or in no orbital, as between the atoms. At the conduction-band bottom it is so large that the named shells are a poor description. Most metals' empty p shells aren't projected on, so their neighbours' counts and shares take in part of that weight."]}, "run_times": {"this_property": ["Our DFT code, r²SCAN+U single point with density of states (14 atoms, 100 k-points, 900-point k-mesh for the density of states, spin-polarised): 46 s on 16 vCPUs (Intel Xeon)."]}}